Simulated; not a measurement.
{"formula": "Ag5AuSe4", "space_group": "C2/m", "property": "optical response and colour of a metal", "method": {"name": "r²SCAN", "program": "dft", "known_error": "In our tests on 21 metals, its reflectance near 633 nm missed the measured one by 4 percentage points in the median, but by 19 to 28 in copper, TiN and AuAl₂, and in an earlier test by 38 in VN."}, "notes": ["The spectrum is that of independent particles, without local fields or spin–orbit coupling. The free electrons' damping isn't calculated, but taken as 0.1 eV. The transitions between bands are smeared by 0.1 eV, and their lifetimes, which would smooth peaks and dips, are left out.", "A reflectance is a flat surface's at normal incidence, and the colour is that of its mirror reflection in daylight. They and ε are means over polarisations. The film is free-standing and has that mean ε, and the sunlight is AM1.5G. The sphere is far smaller than the wavelength, and a value for a range is a mean over photon energy. The dip is the lowest clear local minimum from 390 to 750 nm, and its place is only rough.", "r²SCAN puts the filled d bands of Ag too high, so any transitions from them begin too low, in a true metal by some tenths of an eV.", "The remaining notes are on the crystal's structure and ground state.", "r²SCAN puts Cu's and Ag's filled d levels too high, so such a compound's gap is typically 0.6 to 1.1 eV too narrow, and can close."], "values": {"unscreened_plasma_energy_of_free_electrons_eV": null, "polarisation_of_plasmon_and_onset": "none, as they are those of the mean ε", "lowest_plasmon_eV": null, "interband_onset_eV": null, "reflectance_percent": {"450 nm": 33, "550 nm": 30, "633 nm": 38, "650 nm": 39}, "permittivity_at_633_nm": {"ε1": 3.7, "ε2": 9.0}, "dip_in_reflectance": {"wavelength_nm": 520, "reflectance_percent": 28}, "interband_ε2": {"0.5 eV": 15, "0.75 eV": 24, "1 eV": 23, "1.25 eV": 21, "1.5 eV": 13, "2 eV": 8.8, "3 eV": 8.9, "5 eV": 7.1}, "colour_CIELAB": {"L*": 63, "a*": 9, "b*": -1, "C*": 9}, "sunlight_absorbed_by_an_opaque_piece_percent": 57, "daylight_through_a_10_nm_film_percent": 47, "width_of_hyperbolic_range_eV": 0.0, "absorption_of_a_small_sphere_in_water_um2_per_um3": {"400 to 700 nm": 16, "700 to 1350 nm": 6.5}, "mean_interband_ε2_from_800_to_2500_nm": 21}, "structure": {"cell": {"a": 17.826, "b": 3.956, "c": 6.37, "beta": 107.3}, "sites": [["Ag", "2a", 0, 0, 0], ["Ag", "4i", 0.2908, 0, 0.9163], ["Ag", "4i", 0.3095, 0, 0.3834], ["Au", "2c", 0, 0, 0.5], ["Se", "4i", 0.1523, 0, 0.275], ["Se", "4i", 0.4375, 0, 0.2563]], "relaxed_in": "r²SCAN", "starting_structure": "a calculated one from the Alexandria database"}, "ground_state": {"method": "r²SCAN", "program": "dft", "energy_above_hull_meV_per_atom": 69, "magnetic_order": "none"}, "notes_on_the_results": {"notes": ["In this method it is a semimetal, whose few free carriers depend on how the Fermi level is smeared. Their plasma energy comes out about 1.3 eV (1.6 along b, 1.1 at 34° from a and 1.0 at 16° from c), which is too rough to count as a value, and the plasmon gets none either.", "Up to 8 eV, the mean ε₂ of the transitions between bands has local peaks of 25 at 0.9 eV and 9.2 at 3.1 eV. It is already over 1 at 0.3 eV, the lowest energy that is looked at, so no onset is given.", "At 633 nm, by axis, ε is −0.58 + 9.4i at 38° from c, 0.86 + 6.0i along b and 11 + 12i at 20° from a. Depending on the polarisation, the reflectance runs from 31 to 42%, a contrast of 12 points by the unrounded values.", "Between 0.5 and 5 eV, a small sphere of it in water absorbs with its most prominent peak at 2.16 eV, where its cross-section for each volume is 18 μm² per μm³ and ε is 0.91 + 6.3i for the polarisation that absorbs most. By 5 eV that cross-section has risen further, to 56. The sphere's plasmon needs ε₁ near −3.5 and a small ε₂.", "From 6.07 eV to 7.87 eV, ε₁ is negative for one polarisation and positive for another, and that is the widest of several such stretches. But to count as hyperbolic it has to be larger in size than ε₂ in both, and no such range is 0.05 eV wide. Within that stretch it comes nearest at 7.28 eV, where ε is −1.3 + 4.4i along b and 1.2 + 4.8i at 24° from a."]}, "run_times": {"this_property": ["r²SCAN single point with independent-particle optics (10 atoms, 288 k-points, 152 bands, k·p interpolation between the k-points): 67 s on 16 vCPUs (Intel Xeon)."]}}